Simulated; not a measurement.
{"formula": "Ta2Ru3Sn2", "space_group": "R3m", "property": "Raman spectrum", "method": {"name": "harmonic modes at Γ, from force constants, Born charges and Raman tensors by perturbation theory in r²SCAN, with Placzek's formula for a powder's areas at 532 nm and 300 K, off resonance", "program": "The DFT code, with our own scripts for the modes, their symmetries and their areas", "known_error": "In our tests on 40 insulators, half of 110 measured Raman lines were met within 1.4%, and nine in ten within 7%; the line of largest area was the one that is measured strongest in 8 of 10 crystals (whose spectra we took from memory), and no efficiency was set against a measured one."}, "notes": ["Strongest means of largest area. Widths aren't calculated, and a narrow line may stand taller.", "Stability away from Γ wasn't calculated.", "The values leave out spin–orbit coupling.", "The remaining notes are on the crystal's structure and ground state.", "In an intermetallic compound, boride, carbide or silicide of a transition metal, the gap in r²SCAN can be too wide as well as too narrow."], "caution": "Some of these results are doubtful; see the notes after them.", "structure": {"cell": {"a": 4.431, "c": 21.524}, "sites": [["Ta", "3a", 0, 0, 0], ["Ta", "3a", 0, 0, 0.4939], ["Ru", "3a", 0, 0, 0.1239], ["Ru", "3a", 0, 0, 0.6198], ["Ru", "3a", 0, 0, 0.8724], ["Sn", "3a", 0, 0, 0.254], ["Sn", "3a", 0, 0, 0.743]], "relaxed_in": "r²SCAN", "starting_structure": "a calculated one from the Open Quantum Materials Database"}, "values": {"lines_allowed_by_symmetry": 12, "strongest_line_cm-1": 111, "strongest_line_percent_of_area": 14, "strongest_line_efficiency_1e-9_per_cm_per_sr": 4600, "total_efficiency_1e-9_per_cm_per_sr": 34000, "lines": [{"frequency_cm-1": 111, "symmetry": "E", "area_percent_of_strongest": 100, "kinetic_energy_and_motion": "Ta 59%, Ru 21%, Sn 20%"}, {"frequency_cm-1": 130, "symmetry": "E", "area_percent_of_strongest": 97, "kinetic_energy_and_motion": "Sn 40%, Ta 39%, Ru 21%"}, {"frequency_cm-1": 145, "symmetry": "A1", "area_percent_of_strongest": 14, "kinetic_energy_and_motion": "Sn 52%, Ta 41%"}, {"frequency_cm-1": 153, "symmetry": "E", "area_percent_of_strongest": 68, "kinetic_energy_and_motion": "Ta 52%, Sn 39%"}, {"frequency_cm-1": 157, "symmetry": "A1", "area_percent_of_strongest": 22, "kinetic_energy_and_motion": "Ta 84%"}, {"frequency_cm-1": 170, "symmetry": "A1", "area_percent_of_strongest": 68, "kinetic_energy_and_motion": "Sn 48%, Ta 29%, Ru 22%"}, {"frequency_cm-1": 186, "symmetry": "E", "area_percent_of_strongest": 95, "kinetic_energy_and_motion": "Ru 71%, Sn 19%"}, {"frequency_cm-1": 201, "symmetry": "A1", "area_percent_of_strongest": 65, "kinetic_energy_and_motion": "Ru 49%, Sn 47%"}, {"frequency_cm-1": 219, "symmetry": "E", "area_percent_of_strongest": 43, "kinetic_energy_and_motion": "Ru 94%"}, {"frequency_cm-1": 234, "symmetry": "A1", "area_percent_of_strongest": 26, "kinetic_energy_and_motion": "Ru 84%, Sn 15%"}, {"frequency_cm-1": 237, "symmetry": "E", "area_percent_of_strongest": 34, "kinetic_energy_and_motion": "Sn 50%, Ru 50%"}, {"frequency_cm-1": 240, "symmetry": "A1", "area_percent_of_strongest": 98, "kinetic_energy_and_motion": "Ru 92%"}], "optical_modes_by_where_symmetry_allows_them": {"Raman and infrared": "6A1 + 6E"}, "mean_electronic_permittivity": 24.7}, "ground_state": {"method": "r²SCAN", "program": "dft", "energy_above_hull_meV_per_atom": 0, "magnetic_order": "none"}, "notes_on_the_results": {"notes": ["The line at 240 cm⁻¹ is 98% as strong as the strongest, so a small error could make them change places.", "For the three strongest lines, the sites with at least 15% of the kinetic energy are: Ta2 (37%) and Ta1 (23%) in the E line at 111 cm⁻¹; Ru1 (36%), Ru2 (34%) and Ru3 (23%) in the A1 line at 240 cm⁻¹; Ta1 (34%), Sn2 (25%) and Sn1 (15%) in the E line at 130 cm⁻¹. An element's sites are numbered in the structure's order.", "With a least direct gap of only 1.10 eV in r²SCAN, the Raman strengths are rough, and in our test a gap of 1.2 eV gave ZnO the wrong strongest line. They grow fast as a gap narrows, so any error in the gap shows in them, and a laser of 2.33 eV that is near the real gap, or above it, gives other strengths, by resonance.", "Polar modes are given at their transverse frequencies, with only the Raman area that is scattered within about 15 cm⁻¹ of those. Their longitudinal and oblique waves scatter at other frequencies, up to 279 cm⁻¹, and are left out of the lines, the total and the shares."]}, "run_times": {"this_property": ["r²SCAN DFPT Γ-point phonons, permittivity and Born charges with their ground state (7 atoms, 196 k-points, further k-points of its own for the field's response): 32 s on 16 vCPUs (AMD EPYC).", "r²SCAN DFPT Raman tensors and χ⁽²⁾ with their ground state (7 atoms, 5×5×5 k-mesh, 8×8×8 k-mesh for the density and further k-points of its own for the field's response): 1.9 min on 16 vCPUs (AMD EPYC).", "Together these used 39 vCPU-minutes."]}}